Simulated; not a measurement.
{"material": "amorphous Si₈₅Al₁₅ oxynitride with 52% N", "nominal_atomic_percent": {"Al": 5.93, "N": 31.43, "O": 29.01, "Si": 33.63}, "how_its_cells_were_made": "The learned potential PET-MAD-S 1.6 cooled 6 melts of about 101 atoms (starting temperature 3700 to 4400 K) at 82 to 97 K/ps, with its pressure corrected to DFT's, to 45% of their starting temperature, and then to 300 K in a few ps. VASP, in r²SCAN+rVV10 without spin, then relaxed each glass's atoms and volume at 0 K. Springs kept the hot anions from pairing. So fast a quench leaves more disorder than a real glass has, and the composition may really crystallise or unmix.", "cell": "Number 3 of 6. One cell's values scatter about the glass's.", "atoms_in_the_cell": {"Al": 6, "N": 30, "O": 28, "Si": 32}, "structure": {"method": "A learned potential's quench, last relaxed in r²SCAN+rVV10 by our DFT code.", "cubic_cell_side_angstrom": 10.319, "positions_angstrom": {"Al": [[0.33, 2.6, 6.38], [2.87, 3.02, 8.28], [1.32, 0.32, 8.41], [3.14, 6.7, 5.8], [8.43, 7.81, 7.68], [1.14, 8.78, 0.65]], "N": [[9.63, 8.54, 6.49], [0.1, 5.84, 5.76], [6.0, 4.38, 5.86], [2.31, 2.46, 9.9], [5.23, 9.98, 7.97], [8.06, 0.43, 2.77], [4.04, 8.71, 3.92], [7.65, 9.65, 7.72], [4.94, 8.58, 1.36], [0.05, 0.96, 7.33], [5.19, 1.09, 2.22], [8.95, 3.63, 6.18], [2.47, 1.5, 2.09], [4.31, 2.81, 4.18], [6.29, 9.92, 5.11], [1.4, 3.1, 4.97], [5.49, 3.18, 8.76], [1.26, 4.61, 0.7], [8.48, 0.97, 5.64], [9.33, 8.12, 3.75], [1.79, 7.93, 5.17], [9.57, 5.89, 0.86], [7.48, 7.33, 1.64], [3.83, 3.76, 1.66], [2.19, 8.99, 2.1], [6.32, 1.87, 6.53], [5.23, 5.87, 0.56], [7.08, 2.53, 3.71], [5.0, 7.22, 5.93], [2.79, 5.18, 4.82]], "O": [[3.59, 6.49, 2.44], [2.42, 6.2, 7.32], [1.41, 7.31, 10.18], [9.66, 8.74, 1.17], [3.68, 9.8, 6.11], [3.5, 4.57, 9.37], [1.22, 0.11, 10.22], [8.84, 7.69, 9.35], [6.55, 7.62, 3.91], [2.34, 9.2, 8.23], [5.39, 5.79, 8.05], [5.71, 4.9, 3.15], [8.22, 5.69, 4.19], [7.33, 2.39, 0.67], [1.99, 0.25, 4.43], [8.1, 2.37, 8.38], [7.12, 4.67, 9.67], [2.82, 1.23, 7.79], [3.84, 0.24, 0.01], [7.71, 6.32, 6.7], [0.11, 5.71, 8.59], [9.28, 3.2, 2.04], [1.3, 3.75, 7.51], [0.19, 0.26, 2.66], [6.33, 7.91, 9.49], [0.38, 5.07, 3.2], [6.49, 10.31, 0.05], [3.77, 3.31, 6.71]], "Si": [[5.97, 7.4, 0.71], [7.99, 2.32, 6.71], [5.96, 5.99, 6.56], [5.47, 8.42, 4.77], [3.65, 8.13, 2.38], [4.02, 2.21, 2.55], [5.85, 3.65, 4.21], [0.62, 5.92, 10.14], [9.29, 9.55, 2.66], [10.19, 4.54, 1.75], [2.72, 3.87, 0.37], [5.14, 10.29, 1.03], [7.3, 0.83, 4.29], [8.81, 7.34, 0.59], [6.31, 0.13, 6.72], [5.37, 4.9, 9.42], [7.94, 2.19, 2.19], [3.09, 3.52, 5.12], [7.93, 7.11, 3.34], [3.57, 10.06, 7.68], [1.78, 0.18, 2.84], [1.16, 4.78, 4.55], [0.12, 7.74, 5.22], [5.41, 3.19, 7.05], [9.21, 10.19, 6.75], [7.12, 3.05, 9.5], [4.57, 5.25, 2.01], [1.06, 5.4, 7.34], [2.51, 1.08, 0.43], [2.78, 9.25, 4.91], [6.45, 9.46, 9.02], [8.72, 5.22, 5.68]]}}, "density": {"method": "The volume that VASP's r²SCAN+rVV10 gave after the learned potential's quench.", "known_error": "It was 4% from the measured density (root mean square) in 45 oxide glasses and dense films.", "g_per_cm3": 2.92}, "thermal_conductivity": {"method": "Calculated by the harmonic theory of Allen and Feldman, in r²SCAN+rVV10 without spin, by our plane-wave PAW DFT code. That relaxed the cell's atoms again at its volume, to 0.003 eV/Å, and found its force constants by perturbation theory, at 500 eV and Γ. They were interpolated to 4×4×4 wavevectors, with the long-ranged forces of the Born charges. A mode's diffusivity sums its couplings to the others by the heat flux, and we gave that sum's delta function a Gaussian's standard deviation of 1.8 meV, which is four spacings of the lower half of the modes. The modes have Bose–Einstein statistics, and the structure is frozen at every temperature. Anharmonicity, the long free paths of sound waves, any electrons' heat and a film's interfaces are left out.", "known_error": "It usually reads low, and it failed its check on films. For about 55 bulk oxide glasses at room temperature, it gave a median 0.8 of the measured value, and 0.65 to 1.1 for eight in ten. About a quarter of those were measured as diffusivities, which we multiplied by our own heat capacities. For 19 oxide and nitride films the median was 0.8 too, but that range was 0.5 to 1.6, and it predicted the changes between one laboratory's films no better than assuming none. In–Zn and In–Ga–Zn oxides read 0.45 to 0.75, and no oxide of Hf or Zr could be checked. Other temperatures are nearly unchecked, and the cold values can be much lower still, as Si₃N₄'s was at 100 K.", "cautions": ["Some of these results are doubtful; see the notes after them."], "at_300_k_w_per_m_k": 1.28, "along_x_y_and_z_at_300_k_w_per_m_k": [1.23, 1.25, 1.35], "by_temperature_w_per_m_k": {"100 K": 0.49, "150 K": 0.773, "200 K": 0.99, "250 K": 1.15, "300 K": 1.28, "400 K": 1.44, "500 K": 1.54, "600 K": 1.61}, "notes_on_the_results": {"cautions": ["In this cell, halving or doubling the Gaussian changes the value at 100 K by 12%."]}}, "dielectric_response": {"method": "Perturbation theory in r²SCAN+rVV10 by our DFT code, on a shifted 2×2×2 mesh, with the ions' part from the harmonic modes at Γ. One soft mode can dominate that part in a cell.", "known_error": "These weren't themselves checked against measurements. In 356 oxide cells both constants were a median 2% above those of a method in VASP, whose static constant erred by about 25% against measured oxides. That one was 1.6 to 1.8 times too high for five of nine films with much La or Zr, and only 0.4 to 0.6 of the four highest measured constants, those of Nb₂O₅, SrTa₂O₆, LaLuO₃ and a bismuth borate.", "electronic_dielectric_constant": 3.32, "static_dielectric_constant": 7.2, "mean_born_charges_e": {"Al": 2.86, "N": -2.27, "O": -1.91, "Si": 3.26}}, "run_times": ["r²SCAN+rVV10 relaxation, perturbation theory with a field and Allen–Feldman sums in our DFT code (96 atoms): 342 s on 16 vCPUs (AMD EPYC)."]}